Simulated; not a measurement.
{"formula": "NbSb2", "space_group": "C2/m", "property": "Seebeck coefficient against doping and temperature", "of": {"carriers": "holes"}, "method": {"name": "Boltzmann equation at a constant relaxation time, on r²SCAN's bands with spin–orbit coupling", "program": "The DFT code and BoltzTraP2 26.3.1", "known_error": "In our tests on six undoped semimetals at 300 K, it had the wrong sign in four, and missed the measured coefficients by 9 to 177 μV/K. In later tests with the DFT code on ScAs and WSi₂, whose bands overlap by over 1 eV, it had the right signs, and missed their small coefficients by up to 7 μV/K. Our only test on a doped crystal whose bands overlap by over 0.1 eV in r²SCAN was Cu₃SbSe₄, which is really a semiconductor, and there it missed measured coefficients by up to 340 μV/K."}, "notes": ["BoltzTraP2 interpolated the bands from 581 k-points that symmetry leaves distinct, and misses further points near the edges by about 2 meV.", "Each mass is that of one parabolic band with as many holes and the same conductivity or Seebeck coefficient. Those are of the holes alone, and count the undoped crystal's own among them.", "The values without an axis are for grains of all orientations side by side. In so low a symmetry the axes are the conductivity's principal ones, which are found anew at each doping and temperature.", "While one sign of carrier conducts, the coefficient depends on how the relaxation time changes with energy, and not on its length. The second set of values has scattering in proportion to the density of states, which in doped crystals missed measurements by more, nearly always falling short, and sometimes had the wrong sign. Among undoped semimetals it had the measured sign in CoSi, NbP, NbAs, TaAs and ScAs, but on r²SCAN's bands not in Fe₂VAl.", "Doping only moves the Fermi level in the static crystal's bands, which is crude at 10²¹ per cm³. Phonon drag and polarons are left out, and whether the crystal can be so doped or so heated isn't calculated."], "caution": "Some of these results are doubtful; see the notes after them.", "values": {"net_doping_per_cm3": [1e+18, 1e+19, 1e+20, 1e+21], "seebeck_coefficient_microvolt_per_K": {"300 K": [-4, -3, 6, 30], "600 K": [-18, -17, -6, 51], "900 K": [-19, -18, -9, 57]}, "seebeck_coefficient_with_scattering_by_density_of_states_microvolt_per_K": {"300 K": [-32, -31, -18, 14], "600 K": [-37, -36, -30, 15], "900 K": [-30, -30, -28, 3]}, "seebeck_coefficient_by_axis_microvolt_per_K": {"best conducting": {"300 K": [-16, -15, -4, 42], "600 K": [-45, -44, -33, 70], "900 K": [-52, -52, -44, 75]}, "second": {"300 K": [-1, 0, 7, 23], "600 K": [-10, -10, -1, 45], "900 K": [-11, -10, -3, 40]}, "third": {"300 K": [10, 11, 22, 21], "600 K": [14, 15, 27, 36], "900 K": [20, 21, 31, 53]}}, "conductivity_over_relaxation_time_1e18_per_ohm_m_s": {"300 K": [26, 26, 26, 42], "600 K": [32, 32, 32, 44], "900 K": [39, 39, 39, 47]}, "conductivity_over_relaxation_time_by_axis_1e18_per_ohm_m_s": {"best conducting": {"300 K": [31, 31, 30, 47], "600 K": [39, 38, 37, 48], "900 K": [48, 48, 46, 52]}, "second": {"300 K": [27, 27, 27, 40], "600 K": [32, 32, 32, 42], "900 K": [37, 37, 37, 45]}, "third": {"300 K": [20, 20, 21, 40], "600 K": [26, 26, 27, 42], "900 K": [33, 33, 33, 44]}}, "undoped_seebeck_coefficient_microvolt_per_K": {"300 K": -4, "600 K": -18, "900 K": -19}, "undoped_seebeck_coefficient_with_scattering_by_density_of_states_microvolt_per_K": {"300 K": -32, "600 K": -37, "900 K": -30}, "undoped_seebeck_coefficient_by_axis_microvolt_per_K": {"best conducting": {"300 K": -16, "600 K": -45, "900 K": -53}, "second": {"300 K": -1, "600 K": -10, "900 K": -11}, "third": {"300 K": 9, "600 K": 14, "900 K": 20}}, "undoped_conductivity_over_relaxation_time_1e18_per_ohm_m_s": {"300 K": 26, "600 K": 32, "900 K": 39}, "undoped_conductivity_over_relaxation_time_by_axis_1e18_per_ohm_m_s": {"best conducting": {"300 K": 31, "600 K": 39, "900 K": 48}, "second": {"300 K": 27, "600 K": 32, "900 K": 37}, "third": {"300 K": 20, "600 K": 26, "900 K": 33}}, "undoped_carriers_of_each_sign_per_cm3": {"300 K": 1.9e+20, "600 K": 2.5e+20, "900 K": 3.6e+20}, "fermi_level_below_the_valence_band_top_eV": {"300 K": [0.07, 0.07, 0.08, 0.23], "600 K": [0.06, 0.06, 0.08, 0.22], "900 K": [0.05, 0.06, 0.07, 0.21]}, "conductivity_mass_in_electron_masses": {"300 K": [0.55, 0.55, 0.57, 0.7], "600 K": [0.62, 0.62, 0.63, 0.73], "900 K": [0.68, 0.69, 0.69, 0.77]}, "seebeck_mass_in_electron_masses": {"300 K": [1.5, 1.5, 1.4, 1.3], "600 K": [1.4, 1.4, 1.4, 1.3], "900 K": [1.4, 1.4, 1.4, 1.4]}, "highest_power_factor_over_relaxation_time_1e10_W_per_m_K2_s": {"300 K": 3.7, "600 K": 11, "900 K": 15}, "doping_at_that_power_factor_per_cm3": {"300 K": 1e+21, "600 K": 1e+21, "900 K": 1e+21}, "seebeck_coefficient_at_that_power_factor_microvolt_per_K": {"300 K": 30, "600 K": 51, "900 K": 57}, "overlap_of_these_bands_eV": 0.25}, "structure": {"cell": {"a": 10.283, "b": 3.677, "c": 8.401, "beta": 120.07}, "sites": [["Nb", "4i", 0.1519, 0, 0.1907], ["Sb", "4i", 0.1489, 0, 0.5355], ["Sb", "4i", 0.4047, 0, 0.1093]], "relaxed_in": "r²SCAN", "starting_structure": "a measured one from the Crystallography Open Database"}, "ground_state": {"method": "r²SCAN", "program": "dft", "energy_above_hull_meV_per_atom": 0, "magnetic_order": "none"}, "notes_on_the_results": {"notes": ["The undoped crystal's own electrons and holes change the coefficient by 10 μV/K or more up to 10²⁰ per cm³ at 300 K, up to 10²¹ at 600 K and up to 10²¹ at 900 K, and the second set's often at heavier doping and lower temperature too. Those values, of which some even have their sign reversed, hang on the overlap, and on giving electrons and holes the same relaxation time. HSE06 gives these bands no gap.", "The bands have an overlap of 0.25 eV, against an overlap of 0.30 eV without spin–orbit coupling. A narrow gap or an overlap can change much with the method, and these results with it.", "Within 0.3 eV of their top, the valence bands have maxima at the zone-boundary point k = (1, 0, 0) (one valley), at a point near k = (0.67, 0.07, 0.22) (4 valleys, 0.01 eV lower), at the zone-boundary point k = (1, 0, −0.5) (one valley, 0.07 eV lower), at a point near k = (1, 0.17, −0.5) (2 valleys, 0.25 eV lower) and further off at other points. Here k is in the reciprocal axes of the conventional cell. Valleys with a barrier of under 15 meV between them count as one.", "If the real crystal has a gap, even HSE06 may leave it too narrow or closed, since the structure was relaxed without one, which can move the bonds that set it.", "The undoped values hang on the overlap, and the coefficient above all on the assumption that electrons and holes have the same relaxation time.", "The highest power factor is sought among the dopings of 10¹⁷ to 10²¹ per cm³ that give the coefficient the carriers' own sign, and leave the Fermi level within 0.5 eV of the overlap. At 300, 600 and 900 K it is still rising at one of those limits. At 300, 600 and 900 K its coefficient is under 100 μV/K in size, so the carriers' own conduction of heat would leave a poor thermoelectric.", "The remaining notes are on the crystal's structure and ground state.", "Learned potentials relaxed some other structures of this formula and put them higher, and DFT didn't calculate them, so one may still be lower."]}, "run_times": {"this_property": ["r²SCAN+SOC single point with band energies, 3 runs (6 atoms, 400 k-points): from 19 s (bands at 88 k-points) to 36 s (bands at 268 k-points) on 16 vCPUs (AMD EPYC), summing to 86 s.", "BoltzTraP2, band interpolation and Boltzmann transport (6 atoms, 8 bands, 581 irreducible k-points): 7 s on 4 vCPUs (AMD EPYC).", "BoltzTraP2, band interpolation and search for valleys (6 atoms, 8 bands, 581 irreducible k-points): 6 s on 4 vCPUs (AMD EPYC).", "Together these used 24 vCPU-minutes."]}}